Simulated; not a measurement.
{"material": "amorphous SiO₂/largely crystalline HfO₂ with an oxide layer of 50% Sr and 50% Zr, at 10.9×10¹⁴ cations/cm²", "family": "thinner and thicker dipole layers between amorphous silica and largely crystalline hafnia", "design": {"dopant": "Zr", "codopant": "Sr", "share": 50, "cations": 12}, "added_cations_1e14_per_cm2": {"Sr": 5.44, "Zr": 5.44}, "method": "Learned potentials made this structure. NEP89 quenched the two films, and PET-MAD relaxed them, and then, with every mass set to 25 u, melted the middle of the stack at 5000 K, held it at 3200 K for 4.5 ps, cooled it to 1400 K in 9 ps and then to 100 K, and relaxed it. r²SCAN at 500 eV (PAW, Γ point, dipole correction) then relaxed it for up to 12 steps, towards 0.12 eV/Å. Atoms tagged 0 stayed where the potentials put them, and those tagged 2 moved as one body. The undoped stacks' and crystalline oxides' values were calculated beforehand in the DFT code, with the same PAW files. A threshold shift is the vacuum step of a blank, which is the same stack with a layer of HfO₂, less this stack's. The blank's layer has as many cations as this one. What HSE06 adds to the blank is taken from a blank with eight. No cell was tested for whether bonds still join the silica to the hafnia.", "check_against_measurements": "At this dose the method failed its check. With La, Al and Y, mean shifts from the blank were 0.37 V off, where predicting no shift gives 0.29, though the three came out in the measured order. From the stack with no layer, which wasn't the check's zero, they were 0.20 V off. The measured values were interpolated or scaled from other doses, and the other elements and quantities are unchecked at this one. Measured with Sr alone, in other stacks: the most negative of five caps of unknown dose (Kirsch et al., Applied Physics Letters, 2008), whose shifts were 0.25 to 0.6 V in size (Sivasubramani et al., VLSI Symposium 2007). No measured shift was compared for Zr.", "limits": "There is no silicon channel, gate metal or fixed charge, and the layer was put at the interface by hand. The potentials have no explicit long-range electrostatics. PET-MAD's energies favour large dipoles more than r²SCAN's do, so it probably exaggerates differences between layers. The slab's free faces can set its gap. The melt's height is fixed by an assumed volume for each oxide, which the added thickness mostly repeats.", "note": "This is one small glass. Its step scatters from glass to glass by 0.6 to 1.2 V, depending on the layer, so only the mean of many is a prediction. A state's shares are as the DFT code divides it among the atoms, and another division would give other shares.", "zero_of_the_shifts": "The blank only adds HfO₂ to HfO₂, which should shift nothing, yet its vacuum step lies 0.41 ± 0.05 V from that of the stack with no layer, for an unknown cause. So the zero of these shifts is unsure by about that much, and those from the blank were mostly more negative than the measured ones.", "threshold_shift_of_all_cells_V": {"mean": -0.906, "standard_error": 0.074, "cells": 127, "mean_from_the_stack_with_no_layer": -0.501}, "r2SCAN": {"vacuum_step_hafnia_less_silica_eV": 0.298, "slab_gap_eV": 3.74, "highest_filled_state_shares": {"O": 0.95, "Si": 0.0, "Hf": 0.04, "Zr": 0.0, "Sr": 0.0}, "lowest_empty_state_shares": {"O": 0.66, "Si": 0.29, "Hf": 0.0, "Zr": 0.01, "Sr": 0.04}, "threshold_shift_V": -1.355, "largest_force_left_eV_per_angstrom": 0.318, "dopants": {"Sr": {"effective_coordination_number": 5.32, "oxygen_bond_angstrom": 2.512, "share_of_its_oxygens_on_Si": 0.67, "share_of_its_oxygens_on_Hf": 0.26}, "Zr": {"effective_coordination_number": 5.1, "oxygen_bond_angstrom": 2.091, "share_of_its_oxygens_on_Si": 0.46, "share_of_its_oxygens_on_Hf": 0.43}}, "Si_O_Si_bridges": 38, "oxygens_on_one_Si": 19, "O_O_bonds": 0}, "structure_from_the_learned_potentials": {"cell_angstrom": [10.5, 10.5, 30.0], "elements": "O Si O O Si O O O Si O O O Si Si O O Si O O Si Si Si O O O O O O O Si Si O O Si O Si Si O Si O O O O O O O Si O O Si O Si O Si O Si O O O Si O O O Si O O Si Si O O O O O O Hf O O Hf O Hf O Hf O O Hf O O O O O O Hf O O Hf Hf O O Hf O Hf O O O O O O Hf Hf Hf O Hf O Hf Hf O Hf O O O O Hf O O O Hf Hf O O Hf O O O Hf O O Hf O O O Hf O O O Zr Sr Zr O O O Zr O O O Zr O O O O Sr Sr O Zr O O O O O Sr Sr O Zr Sr O", "tags": "111010011110011110000000011011011100110100001000111110100110100100001011222122221211212122112121111122112111112221121122112212211222121112221221111111111111111111111111111111", "positions_angstrom": [[3.319, 7.604, 12.248], [0.551, 2.951, 16.327], [6.015, 6.202, 8.943], [5.727, 4.44, 7.124], [3.022, 8.242, 10.799], [9.86, 3.636, 5.724], [4.069, 10.345, 7.463], [6.401, 9.688, 11.443], [10.208, 2.471, 11.578], [6.832, 3.798, 9.453], [6.998, 4.829, 16.823], [3.89, 1.062, 5.12], [5.192, 7.603, 5.908], [6.006, 0.538, 10.731], [1.137, 5.14, 10.149], [3.274, 5.71, 8.853], [1.736, 6.206, 9.083], [2.062, 2.992, 5.473], [9.553, 6.292, 5.882], [6.739, 4.906, 8.281], [4.602, 10.347, 5.917], [10.162, 10.208, 6.35], [0.714, 2.523, 7.66], [4.682, 3.587, 5.036], [3.867, 2.398, 7.379], [10.375, 1.75, 17.22], [2.233, 1.645, 12.166], [0.279, 1.008, 5.553], [8.761, 2.081, 8.768], [8.843, 8.971, 8.988], [3.622, 2.554, 5.759], [1.791, 7.64, 9.878], [7.274, 3.344, 14.836], [6.525, 4.768, 15.211], [6.201, 0.14, 6.085], [4.479, 6.776, 8.752], [7.582, 9.727, 15.94], [0.349, 1.725, 10.207], [4.22, 1.172, 8.405], [3.089, 1.371, 9.549], [7.399, 4.626, 5.148], [4.439, 8.884, 5.21], [8.222, 4.952, 7.595], [5.248, 6.187, 5.114], [5.628, 0.88, 9.16], [1.017, 6.368, 7.59], [5.783, 4.693, 5.531], [9.318, 7.638, 8.218], [8.893, 5.328, 19.377], [1.402, 5.083, 11.782], [2.756, 9.81, 11.02], [3.138, 0.874, 11.102], [9.667, 1.476, 12.663], [8.778, 4.847, 6.048], [4.917, 4.523, 15.457], [7.301, 9.563, 6.588], [8.658, 9.953, 5.809], [0.56, 3.713, 12.303], [0.752, 6.356, 12.521], [10.303, 7.266, 6.974], [7.174, 1.671, 10.99], [10.142, 0.188, 7.904], [4.367, 7.405, 7.278], [7.913, 2.741, 10.003], [7.586, 9.566, 8.19], [0.325, 8.695, 6.32], [10.347, 1.604, 8.671], [0.586, 2.57, 6.045], [8.995, 3.447, 10.98], [6.732, 8.081, 6.185], [9.247, 9.277, 10.419], [4.343, 7.926, 9.882], [8.734, 9.405, 22.95], [5.234, 6.682, 23.149], [1.735, 8.156, 24.535], [6.967, 8.167, 20.68], [3.476, 1.761, 24.958], [10.481, 0.32, 23.428], [5.227, 4.153, 22.952], [10.481, 5.569, 23.435], [8.688, 2.618, 18.972], [5.236, 8.156, 24.539], [3.525, 5.266, 21.312], [3.776, 2.485, 17.631], [6.982, 0.318, 23.436], [3.506, 8.012, 21.127], [6.98, 1.758, 24.964], [5.061, 5.111, 19.151], [10.484, 9.452, 24.902], [1.732, 6.682, 23.147], [6.984, 5.276, 21.343], [8.692, 4.02, 20.806], [1.731, 1.432, 23.143], [6.364, 2.602, 17.997], [8.728, 2.905, 24.54], [1.648, 9.178, 20.806], [3.261, 0.041, 20.974], [4.868, 8.022, 18.998], [7.033, 1.299, 19.598], [1.483, 5.835, 14.942], [1.729, 2.904, 24.536], [6.987, 9.452, 24.912], [1.737, 7.722, 19.282], [10.393, 2.803, 20.917], [3.484, 7.012, 24.958], [10.473, 6.611, 17.594], [3.816, 2.778, 20.508], [5.308, 4.096, 20.924], [10.353, 1.349, 19.442], [3.465, 6.594, 19.67], [10.481, 1.757, 24.96], [3.482, 5.569, 23.434], [8.733, 6.683, 23.148], [3.432, 1.147, 19.048], [1.814, 3.724, 20.777], [8.731, 1.435, 23.146], [0.004, 6.49, 19.778], [10.475, 7.978, 21.238], [3.486, 9.454, 24.91], [10.485, 7.01, 24.963], [1.703, 2.16, 19.413], [8.725, 9.16, 20.825], [5.239, 9.403, 22.954], [5.232, 1.431, 23.15], [6.905, 2.8, 20.878], [8.735, 8.156, 24.536], [6.981, 5.568, 23.437], [0.02, 5.224, 21.369], [5.32, 0.279, 19.374], [3.481, 0.318, 23.433], [6.972, 4.2, 24.913], [1.738, 9.403, 22.949], [4.051, 1.878, 14.266], [5.228, 2.906, 24.538], [6.992, 0.11, 21.334], [0.004, 0.092, 21.244], [5.233, 9.201, 20.755], [8.723, 4.155, 22.955], [6.986, 7.008, 24.964], [1.729, 4.153, 22.953], [4.982, 3.973, 17.44], [10.474, 4.2, 24.909], [3.477, 4.203, 24.91], [7.01, 5.947, 14.238], [2.11, 7.54, 13.98], [9.47, 9.673, 12.766], [1.696, 5.95, 16.894], [0.964, 10.112, 18.908], [1.318, 2.389, 14.989], [7.374, 9.608, 14.32], [4.292, 8.486, 16.976], [3.911, 8.354, 14.92], [1.687, 8.224, 16.388], [3.472, 10.181, 17.485], [0.103, 8.702, 17.581], [3.602, 6.454, 17.447], [6.347, 8.893, 16.68], [1.071, 9.109, 13.813], [9.253, 8.083, 19.112], [6.401, 1.401, 13.751], [9.461, 5.067, 13.908], [8.63, 0.094, 19.319], [8.147, 2.731, 16.86], [4.694, 1.104, 11.579], [7.584, 0.869, 16.238], [9.689, 3.766, 15.906], [1.774, 5.211, 19.397], [2.865, 4.656, 12.349], [7.154, 6.804, 18.601], [2.386, 0.158, 15.288], [9.058, 9.18, 16.391], [2.687, 2.999, 13.59], [5.755, 7.962, 13.224], [1.552, 3.962, 17.042]]}, "structure_after_r2SCAN": {"cell_angstrom": [10.5, 10.5, 30.0], "elements": "O Si O O Si O O O Si O O O Si Si O O Si O O Si Si Si O O O O O O O Si Si O O Si O Si Si O Si O O O O O O O Si O O Si O Si O Si O Si O O O Si O O O Si O O Si Si O O O O O O Hf O O Hf O Hf O Hf O O Hf O O O O O O Hf O O Hf Hf O O Hf O Hf O O O O O O Hf Hf Hf O Hf O Hf Hf O Hf O O O O Hf O O O Hf Hf O O Hf O O O Hf O O Hf O O O Hf O O O Zr Sr Zr O O O Zr O O O Zr O O O O Sr Sr O Zr O O O O O Sr Sr O Zr Sr O", "tags": "111010011110011110000000011011011100110100001000111110100110100100001011222122221211212122112121111122112111112221121122112212211222121112221221111111111111111111111111111111", "positions_angstrom": [[3.269, 7.494, 12.08], [0.48, 2.737, 15.901], [6.015, 6.203, 8.942], [5.727, 4.44, 7.124], [2.941, 8.242, 10.713], [9.86, 3.636, 5.724], [4.069, 10.345, 7.463], [6.62, 9.446, 10.886], [10.261, 2.344, 11.581], [6.868, 3.817, 9.478], [6.71, 5.076, 16.252], [3.89, 1.062, 5.12], [5.192, 7.603, 5.908], [6.104, 0.372, 10.504], [1.094, 5.078, 10.059], [3.282, 5.703, 8.849], [1.729, 6.172, 9.058], [2.062, 2.992, 5.473], [9.553, 6.292, 5.882], [6.739, 4.906, 8.281], [4.602, 10.347, 5.917], [10.162, 10.208, 6.35], [0.714, 2.523, 7.66], [4.682, 3.587, 5.036], [3.867, 2.398, 7.379], [10.223, 1.524, 16.712], [2.458, 1.635, 12.248], [0.279, 1.008, 5.553], [8.78, 2.118, 8.754], [8.81, 8.945, 9.025], [3.622, 2.554, 5.759], [1.732, 7.621, 9.803], [7.199, 3.314, 14.492], [6.363, 4.732, 14.681], [6.201, 0.14, 6.085], [4.479, 6.776, 8.752], [7.535, 9.524, 15.548], [0.375, 1.667, 10.189], [4.22, 1.172, 8.405], [3.159, 1.367, 9.589], [7.399, 4.626, 5.148], [4.439, 8.884, 5.21], [8.222, 4.952, 7.595], [5.248, 6.187, 5.114], [5.691, 0.959, 9.024], [1.017, 6.368, 7.59], [5.783, 4.693, 5.531], [9.318, 7.638, 8.218], [8.83, 5.212, 18.882], [1.434, 4.938, 11.677], [2.641, 9.792, 10.978], [3.201, 0.815, 11.129], [9.711, 1.354, 12.662], [8.778, 4.847, 6.048], [4.744, 4.421, 14.827], [7.301, 9.563, 6.588], [8.658, 9.953, 5.809], [0.622, 3.589, 12.204], [0.752, 6.165, 12.483], [10.303, 7.266, 6.974], [7.185, 1.563, 10.907], [10.142, 0.188, 7.904], [4.367, 7.405, 7.278], [7.918, 2.709, 10.009], [7.586, 9.566, 8.19], [0.325, 8.695, 6.32], [10.347, 1.604, 8.671], [0.586, 2.57, 6.045], [8.982, 3.344, 11.055], [6.732, 8.081, 6.185], [9.426, 9.296, 10.364], [4.296, 7.972, 9.818], [8.693, 9.244, 22.45], [5.194, 6.522, 22.649], [1.695, 7.996, 24.035], [6.928, 8.055, 20.151], [3.436, 1.6, 24.459], [10.441, 0.159, 22.929], [5.187, 3.992, 22.452], [10.441, 5.408, 22.936], [8.669, 2.476, 18.501], [5.196, 7.995, 24.039], [3.485, 5.096, 20.838], [3.773, 2.549, 17.222], [6.942, 0.158, 22.936], [3.471, 7.867, 20.678], [6.94, 1.597, 24.464], [5.108, 5.025, 18.769], [10.444, 9.291, 24.402], [1.692, 6.521, 22.647], [6.957, 5.109, 20.858], [8.649, 3.882, 20.308], [1.691, 1.272, 22.643], [6.39, 2.663, 17.481], [8.688, 2.744, 24.04], [1.622, 9.024, 20.3], [3.235, -0.114, 20.409], [4.782, 7.926, 18.531], [6.991, 1.168, 19.09], [2.054, 5.295, 14.674], [1.688, 2.743, 24.036], [6.947, 9.291, 24.412], [1.733, 7.56, 18.77], [10.359, 2.647, 20.424], [3.444, 6.851, 24.459], [10.459, 6.436, 17.089], [3.762, 2.63, 20.034], [5.284, 3.912, 20.456], [10.316, 1.179, 18.969], [3.459, 6.437, 19.257], [10.44, 1.596, 24.46], [3.442, 5.408, 22.934], [8.693, 6.522, 22.648], [3.408, 1.062, 18.497], [1.775, 3.556, 20.295], [8.691, 1.274, 22.646], [-0.04, 6.336, 19.278], [10.438, 7.822, 20.72], [3.446, 9.294, 24.41], [10.445, 6.849, 24.463], [1.662, 1.979, 18.926], [8.69, 9.017, 20.322], [5.199, 9.242, 22.454], [5.192, 1.27, 22.65], [6.875, 2.636, 20.39], [8.695, 7.995, 24.036], [6.941, 5.407, 22.937], [-0.016, 5.065, 20.856], [5.282, 0.188, 18.832], [3.441, 0.158, 22.933], [6.932, 4.04, 24.413], [1.698, 9.243, 22.449], [4.278, 1.914, 14.132], [5.188, 2.746, 24.038], [6.928, -0.025, 20.817], [-0.034, -0.067, 20.736], [5.182, 9.107, 20.256], [8.682, 3.994, 22.455], [6.946, 6.848, 24.464], [1.688, 3.992, 22.453], [4.947, 4.064, 16.983], [10.434, 4.04, 24.409], [3.437, 4.043, 24.41], [6.87, 5.789, 13.58], [2.154, 7.308, 13.836], [9.527, 9.522, 12.733], [1.73, 5.629, 16.616], [0.917, 9.926, 18.387], [1.497, 2.279, 14.73], [7.289, 9.444, 13.933], [4.188, 8.35, 16.544], [4.006, 8.243, 14.516], [1.844, 7.818, 15.975], [3.425, 10.117, 16.902], [0.141, 8.499, 17.07], [3.689, 6.108, 17.036], [6.318, 8.726, 16.312], [1.105, 8.881, 13.606], [9.268, 7.977, 18.572], [6.459, 1.292, 13.487], [9.176, 4.802, 13.398], [8.573, -0.042, 18.835], [8.156, 2.519, 16.41], [4.812, 0.695, 11.486], [7.532, 0.67, 15.86], [9.648, 3.531, 15.35], [1.77, 5.08, 18.924], [2.95, 4.569, 12.073], [7.122, 6.747, 18.079], [2.581, 0.137, 14.546], [9.051, 8.977, 15.869], [3.022, 3.294, 13.732], [5.743, 7.856, 12.745], [1.263, 3.731, 16.841]]}, "run_times": ["melt and quench of 2 cells with the learned potential PET-MAD, 64 runs (174 atoms): 2,868 to 5,263 s each on 4 vCPUs (AMD EPYC, Intel Xeon).", "r²SCAN relaxation, 127 runs (174 atoms): 126 to 1,047 s each on 16 vCPUs (AMD EPYC, Intel Xeon).", "HSE06 single point, 4 runs (174 atoms): 421 to 773 s each on 16 vCPUs (AMD EPYC)."]}